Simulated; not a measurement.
{"formula": "LaMg2Cu", "space_group": "Cmcm", "property": "plasma frequency and Fermi velocity", "method": {"name": "r²SCAN", "program": "The DFT code and BoltzTraP2 26.3.1", "known_error": "In our tests on 28 metals, its plasma frequencies missed the measured ones by 13% in the median and were mostly too high, most of all in the magnets Fe and FeSn, at 1.7 and 2.6 times the measured."}, "notes": ["BoltzTraP2 interpolated the bands from 480 irreducible k-points. The sums over the Fermi surface are at 300 K, without spin–orbit coupling. The plasma frequency is Drude's, unscreened. All electrons are taken to have one mean free path λ, which isn't calculated. Correlations that make electrons heavier are left out."], "values": {"plasma_frequency_eV": 3.39, "rms_fermi_velocity_1e5_m_per_s": 4.47, "resistivity_times_mean_free_path_1e-16_ohm_m2": 20.0, "lowest_plasma_frequency_eV": 3.1, "highest_plasma_frequency_eV": 3.7, "resistivity_times_mean_free_path_along_best_axis_1e-16_ohm_m2": 17.3, "resistivity_times_mean_free_path_along_worst_axis_1e-16_ohm_m2": 23.2}, "structure": {"cell": {"a": 4.526, "b": 10.195, "c": 8.119}, "sites": [["La", "4c", 0, 0.0523, 0.25], ["Mg", "8f", 0, 0.3454, 0.0552], ["Cu", "4c", 0, 0.7666, 0.25]], "relaxed_in": "r²SCAN", "starting_structure": "a calculated one from the Open Quantum Materials Database"}, "ground_state": {"method": "r²SCAN", "program": "dft", "energy_above_hull_meV_per_atom": 0, "magnetic_order": "none"}, "notes_on_the_results": {"notes": ["The plasma frequency is 3.70 eV along a, 3.36 along c and 3.10 along b, with a root mean square of 3.39. On their own k-mesh, these sums have 0.52 states per eV and atom at the Fermi level.", "The resistivity times λ is 17.3 × 10⁻¹⁶ Ω m² along a, 20.3 along c and 23.2 along b, with a harmonic mean of 20.0."]}, "run_times": {"this_property": ["r²SCAN single point with band energies (8 atoms, 240 k-points, bands at 75 k-points): 19 s on 4 vCPUs (AMD EPYC).", "r²SCAN single point with band energies, 4 runs (8 atoms, 240 k-points): from 10 s (bands at 200 k-points) to 20 s (bands at 320 k-points) on 16 vCPUs, summing to 57 s.", "BoltzTraP2, band interpolation and Boltzmann transport, 3 runs (8 atoms, 5 bands): from 4 s (75 irreducible k-points) to 6 s (480 irreducible k-points) on 4 vCPUs (AMD EPYC), summing to 14 s.", "Together these used 17 vCPU-minutes."]}}